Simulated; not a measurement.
{"formula": "LaHf2CuP4", "space_group": "Cmcm", "property": "relaxed structure and formation energy", "method": {"name": "r²SCAN", "program": "dft", "known_error": "On compounds other than oxides and halides in our tests, it missed measured formation enthalpies by 0.06 eV per atom and volumes by 1.6% on average. Its competing phases and elements may have used any of our builds. Put on one zero, their energies agreed within 0.13 meV per atom in nine of ten, but about one magnetic run in fifty ended in another state."}, "notes": ["A learned potential took the relaxation's first steps, and DFT finished it. No distortion of lower symmetry was looked for, except any that an order of spins or orbitals brings, so the crystal may be unstable against one.", "The values with spin–orbit coupling rest on a further run, with no atom moved. All the others leave it out.", "The hull is built from a list of measured and predicted phases of these elements, in the same method. Most of those were relaxed by a learned potential and then loosely by DFT, which in a few left the potential's cell as it was.", "In our tests the cohesive energies of 22 transition metals missed by 0.4 eV per atom on average, and a compound carries its elements' errors in proportion.", "The states at the Fermi level are averaged over about 0.1 eV.", "A label such as P1 counts that element's sites, in the structure's order.", "Our list of phases has no other structure of this formula, so none was compared."], "values": {"formation_energy_eV_per_atom": -1.245, "energy_above_hull_meV_per_atom": 0, "cohesive_energy_eV_per_atom": 5.51, "band_gap_eV": 0.0, "states_at_fermi_level_per_eV_per_atom": 0.15, "unenhanced_sommerfeld_coefficient_mJ_per_K2_per_mol_of_atoms": 0.34, "density_g_per_cm3": 7.24, "volume_Å3_per_atom": 19.6, "magnetic_order": "none", "formation_energy_with_spin_orbit_eV_per_atom": -1.242, "band_gap_with_spin_orbit_eV": 0.0, "states_at_fermi_level_with_spin_orbit_per_eV_per_atom": 0.15, "dimensions_of_bonding": 3, "is_polar": false, "nearest_neighbours_Å": {"Cu–P": 2.27, "Hf–P": 2.6, "La–P": 2.89}, "neighbours": {"La": "8 P (2 at 2.89, 4 at 3.00 and 2 at 3.55 Å), 3 Cu (1 at 3.39 and 2 at 3.50 Å) and 2 La at 3.82 Å [1 more P at 4.16 Å]", "Hf": "6 P (1 at 2.60, 1 at 2.63 and 4 at 2.65 Å), 2 Cu at 3.12 Å and 1 Hf at 3.69 Å [HfP₆ octahedron, angles 85 to 93°]", "Cu": "4 P (2 at 2.27 and 2 at 2.28 Å), 4 Hf at 3.12 Å and 1 La at 3.39 Å [CuP₄ tetrahedron, angles 102 to 115°]", "P1": "4 Hf at 2.65 Å and 2 La at 3.55 Å", "P2": "2 Cu at 2.27 Å (115° apart), 2 Hf at 2.63 Å and 2 La at 2.89 Å", "P3": "1 Cu at 2.28 Å, 3 Hf (1 at 2.60 and 2 at 2.65 Å) and 2 La at 3.00 Å"}, "shortest_distances_of_other_pairs_Å": {"Cu–Cu": 3.82}, "lowest_mixture_of_other_formulas": [{"formula": "HfP", "space_group": "P6_3/mmc", "share_of_atoms": 0.5, "formation_energy_eV_per_atom": -1.437, "structure_is_from": "the Materials Project"}, {"formula": "LaCuP2", "space_group": "Pnma", "share_of_atoms": 0.5, "formation_energy_eV_per_atom": -1.028, "structure_is_by_analogy": true}], "energy_above_that_mixture_meV_per_atom": -12}, "structure": {"cell": {"a": 3.82, "b": 12.653, "c": 12.975}, "sites": [["La", "4c", 0, 0.1148, 0.25], ["Hf", "8f", 0, 0.3684, 0.061], ["Cu", "4c", 0, 0.8469, 0.25], ["P", "4a", 0, 0, 0], ["P", "4c", 0, 0.4437, 0.25], ["P", "8f", 0, 0.2669, 0.6136]], "relaxed_in": "r²SCAN", "before_relaxation": {"source": "a calculated one from the Alexandria database", "space_group": "Cmcm", "cell": {"a": 3.828, "b": 12.658, "c": 12.958}, "sites": [["La", "4c", 0, 0.1163, 0.25], ["Hf", "8f", 0, 0.3692, 0.0609], ["Cu", "4c", 0, 0.8485, 0.25], ["P", "4a", 0, 0, 0], ["P", "4c", 0, 0.4463, 0.25], ["P", "8f", 0, 0.2674, 0.6139]]}}, "notes_on_the_results": {"notes": ["Through its 8 P, La shares faces with 2 La, edges with 10 Hf and 3 Cu, and corners with 2 La, 4 Hf and 2 Cu. Through its 6 P, Hf shares edges with 5 La, 5 Hf and 2 Cu, and corners with 2 La, 3 Hf (Hf–P–Hf 138 to 180°) and 1 Cu. Through its 4 P, Cu shares edges with 3 La and 4 Hf, and corners with 2 La, 2 Hf and 2 Cu (Cu–P–Cu 115°).", "The formation energy is relative to double hcp La, hcp Hf, fcc Cu and black P (measured enthalpies usually start from red P or else from white P, which lies higher).", "The relaxed crystal is itself among the listed phases, one from Alexandria.", "No lower state came from starting with parallel spins.", "Its electrons could fill whole bands, but these overlap the next by at least 0.72 eV."]}, "run_times": {"relaxation_and_ground_state": ["The learned potential PET-MAD, first guess at the structure, which DFT may not use (16 atoms): 15 s on 4 vCPUs (AMD EPYC).", "r²SCAN single point, 2 runs (16 atoms): 17 s (96 k-points, light settings) and 27 s (40 k-points, spin-polarised) on 4 vCPUs (AMD EPYC).", "r²SCAN single point, 3 runs (16 atoms): from 11 s (96 k-points, spin-polarised, light settings) to 14 s (324 k-points) on 16 vCPUs (AMD EPYC), summing to 37 s.", "r²SCAN relaxation (16 atoms, 180 k-points, 5 steps): 18 s on 16 vCPUs (AMD EPYC).", "r²SCAN single point with band energies, 4 runs (16 atoms, 180 k-points): from 10 s (bands at 17 k-points) to 39 s (bands at 443 k-points) on 16 vCPUs (AMD EPYC), summing to 84 s.", "r²SCAN single point with density of states (16 atoms, 96 k-points, 768-point k-mesh for the density of states): 25 s on 16 vCPUs (AMD EPYC).", "r²SCAN+SOC single point with density of states (16 atoms, 96 k-points, 768-point k-mesh for the density of states): 77 s on 16 vCPUs (AMD EPYC).", "Together these used 68 vCPU-minutes."]}}